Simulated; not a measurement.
{"formula": "Ti3O3N2", "space_group": "Cm", "property": "doping limits", "method": {"name": "r²SCAN supercells of the charged native defects, at one k-point, corrected for their size, and set against HSE06's band edges", "program": "VASP 6.6.1, with our DFT code for the band edges and the permittivity, and pydefect 0.10.1 for the correction", "known_error": "Where two crystals' limits differed by 0.75 eV or more, the one with the lower value had reached the higher measured carrier density in 26 of 26 p-type pairs, mostly against three oxides, and 36 of 47 n-type ones, and in wide gaps the limits can be too hopeful by 0.7 eV or more."}, "notes": ["A limit is the Fermi level at which the first of these native defects costs nothing, and says nothing of whether a dopant dissolves or is shallow.", "The remaining notes are on the crystal's structure and ground state.", "The gap in r²SCAN is typically 20 to 30% too narrow, by our tests."], "caution": "Some of these results are doubtful; see the notes after them.", "values": {"host_band_gap_eV": 2.98, "p_type_limit_above_valence_band_eV": 2.42, "n_type_limit_below_conduction_band_eV": 0.89, "growth_for_these_limits": "the only one that competing phases leave"}, "structure": {"cell": {"a": 9.812, "b": 3.777, "c": 9.899, "beta": 90.57}, "sites": [["Ti", "2a", 0, 0, 0], ["Ti", "2a", 0.0079, 0, 0.3932], ["Ti", "2a", 0.0652, 0, 0.6951], ["Ti", "2a", 0.675, 0, 0.1936], ["Ti", "2a", 0.7204, 0, 0.4966], ["Ti", "2a", 0.73, 0, 0.8882], ["O", "2a", 0.1121, 0, 0.1842], ["O", "2a", 0.5503, 0, 0.0184], ["O", "2a", 0.6155, 0, 0.6898], ["O", "2a", 0.8186, 0, 0.3256], ["O", "2a", 0.909, 0, 0.8215], ["O", "2a", 0.9099, 0, 0.559], ["N", "2a", 0.1694, 0, 0.8663], ["N", "2a", 0.1708, 0, 0.5209], ["N", "2a", 0.5591, 0, 0.3649], ["N", "2a", 0.8192, 0, 0.0599]], "relaxed_in": "r²SCAN", "starting_structure": "a calculated one from the Alexandria database"}, "ground_state": {"method": "r²SCAN", "program": "our DFT code", "energy_above_hull_meV_per_atom": 36, "magnetic_order": "none"}, "notes_on_the_results": {"notes": ["Its two limits cross in one growth, so at every Fermi level some native defect's formation energy is below zero, and by these energies the crystal would disorder or decompose in that growth.", "The limits are from vacancies of Ti, O and N; interstitial Ti, O and N; the antisites O on N, O on Ti, N on Ti, Ti on O, Ti on N and N on O. Of the sites of Ti, O and N, only three each were calculated. Net charges are in brackets, with any spin. With its electrons paired, each is taken at its usual charges, or, if it has none, at growing charges of both signs, up to one that is too great for it, and beyond 4 only as far as its ions' full charges lead. Unpaired electrons are tried where one of those states has a level for them. A listed state needn't be the defect's stable one anywhere in the gap, and at a high charge may include carriers that the host traps beside it. The supercell has 80 atoms, and its images lie 9.8 Å apart. There, at one mean-value k-point, away from Γ, VASP relaxed 209 defect structures with PBEsol, and then, with r²SCAN, each defect's best at each charge that it held. A relaxation stops, often at its first step in the second functional, once it is predicted to gain under 4 meV more in the first or 8 meV in the second, and that gain is counted. One that runs out of steps may have up to 50 meV left. The size correction (after Kumagai and Oba) uses a static permittivity of 26 to 57 by axis.", "Aligned by the mean electrostatic potential, HSE06's valence-band top lies 0.41 eV below r²SCAN's, and its conduction-band bottom 0.51 eV above r²SCAN's, whose gap is 2.06 eV with the supercell's settings. HSE06 can make a gap this wide too narrow, and both limits too hopeful. In our tests the limits were up to 0.7 eV too hopeful in main-group oxides and nitrides, and the gaps fell shortest in salts, while those of titanates and a tantalate were about right. The chemical potentials are bounded by the crystal's competing phases, calculated in our DFT code with r²SCAN at 0 K, and by N₂ and O₂ at 1000 K and 1 bar, with free energies from CODATA and the NIST-JANAF tables. Any lower form of its own formula is ignored. These energies put the crystal 36 meV per atom above its competing phases of other formulas, so it is taken as level with them, which narrows the chemical potentials' range or fixes them.", "p-type limit: 2.42 eV, counted from the valence-band top into the gap. With the Fermi level there, O on N (+) costs nothing. This is with chemical potentials, counted from the elements at 0 K, of −3.98 eV for Ti, −3.00 eV for O and 0.00 eV for N, in equilibrium with solid Ti₈N₉ from our own calculations and solid TiO₂ from the Materials Project. By these energies the crystal can't form from N₂ and O₂ at 1000 K and 1 bar (−1.03 eV for N and −1.10 eV for O). The limit depends on how stable solid Ti₈N₉ really is, for which only a predicted structure was used.", "In that growth, with the Fermi level at the valence-band top, the formation energies, in the order in which the donors would pin it, are −2.42 eV for O on N (+), −6.65 eV for interstitial Ti (4+), −4.66 eV for interstitial Ti (3+, spin 1/2), −4.58 eV for the N vacancy (3+), −8.71 eV for Ti on O (6+), −10.11 eV for Ti on N (7+), −8.49 eV for Ti on N (6+, spin 1/2), −6.70 eV for Ti on O (5+, spin 1/2), −6.63 eV for Ti on N (5+), −2.59 eV for the O vacancy (2+), −4.65 eV for Ti on O (4+), −4.56 eV for Ti on N (4+, spin 1/2), −2.19 eV for the N vacancy (2+, spin 1/2), −4.35 eV for interstitial N (4+, spin 1/2), −2.97 eV for interstitial N (3+), −2.48 eV for Ti on O (3+, spin 1/2), −2.26 eV for Ti on N (3+), −1.27 eV for interstitial N (2+, spin 1/2), −0.25 eV for Ti on O (2+, spin 1), −0.01 eV for the N vacancy (+), 0.44 eV for N on Ti (4+, spin 1/2), 1.03 eV for N on Ti (3+), 0.52 eV for interstitial N (+), 1.40 eV for N on Ti (+), 3.52 eV for O on Ti (2+), 2.16 eV for Ti on O (+, spin 1/2), 3.61 eV for Ti on N (+) and 4.80 eV for O on Ti (+, spin 1/2). For O on Ti (4+), a lower form of Ti on O (4+) and a lower form of Ti on N (7+) there is only a rough estimate from PBEsol, by which each would pin the Fermi level later. O on N (+) has 3 Ti at 1.93 to 2.03 Å, where N had 3 Ti at 1.88 to 1.95 Å.", "n-type limit: 0.89 eV, counted from the conduction-band bottom into the gap. With the Fermi level there, N on O (−) costs nothing. This is in the same growth. The limit depends on how stable solid Ti₈N₉ really is, for which only a predicted structure was used.", "In that growth, with the Fermi level at the conduction-band bottom, the formation energies, in the order in which the acceptors would pin it, are −0.89 eV for N on O (−), −0.37 eV for the Ti vacancy (4−), 0.82 eV for N on Ti (5−), 0.41 eV for interstitial O (2−), 1.29 eV for O on Ti (4−), 0.39 eV for interstitial N (−), 1.19 eV for interstitial N (3−), 1.59 eV for N on Ti (4−, spin 1/2), 1.32 eV for the Ti vacancy (3−, spin 1/2), 2.29 eV for O on Ti (3−, spin 1/2), 2.99 eV for N on Ti (3−), 3.85 eV for N on Ti (2−, spin 1/2), 3.87 eV for O on Ti (2−, spin 1), 2.20 eV for N on Ti (−), 2.70 eV for interstitial O (−, spin 1/2), 7.28 eV for Ti on O (2−), 5.54 eV for O on Ti (−, spin 1/2), 7.53 eV for Ti on O (−, spin 1/2) and 7.72 eV for Ti on N (−). Where a defect costs more at a greater charge, by these energies it never takes that charge with the Fermi level in the gap. N on O (−) has 4 Ti at 1.93 to 2.20 Å, where O had 4 Ti at 1.99 to 2.32 Å.", "Ti on N (2+), the N vacancy (3−), the N vacancy (−), the N vacancy (2−), interstitial N (2−), O on Ti (6−), O on Ti (5−), N on Ti (7−), N on Ti (6−), Ti on O (4−), Ti on O (3−), Ti on N (3−) and Ti on N (2−) are left out, since each doesn't hold that charge here, and gives electrons to the conduction band or to distant atoms. Whether a defect holds a charge was tested only in PBEsol or r²SCAN, so a state that is left out might be held with the Fermi level between r²SCAN's band edge and HSE06's. A hole or an electron in a wide orbital that is made of a band's own states is taken to move with that band's edge from r²SCAN to HSE06. The formation energies above include that change, which is 1.01 eV for Ti on N (+), 2.03 eV for Ti on O (2−), 2.03 eV for Ti on O (−, spin 1/2) and 2.03 eV for Ti on N (−).", "The remaining notes are on the crystal's structure and ground state.", "Another structure of this formula, one from the Materials Project in space group Cm too but with its atoms arranged differently, lies 26 meV per atom below the crystal."]}, "run_times": {"this_property": ["Our DFT code, r²SCAN single point (16 atoms, 48 k-points): 12 s on 4 vCPUs (AMD EPYC).", "Our DFT code, HSE06 single point with band energies (16 atoms, 60 k-points, bands at 4 k-points): 2.1 min on 16 vCPUs (AMD EPYC).", "Our DFT code, r²SCAN single point with band energies (16 atoms, 108 k-points, bands at 4 k-points): 21 s on 4 vCPUs (AMD EPYC).", "Our DFT code, r²SCAN DFPT Γ-point phonons, permittivity and Born charges with their ground state (16 atoms, 80 k-points, further k-points of its own for the field's response): 61 s on 16 vCPUs (AMD EPYC).", "pydefect, finite-size charge corrections, 259 runs: 2 to 3 s each on 4 vCPUs, summing to 11 min.", "Its runs, timed or not, include those on the perfect crystal, and any on an element, but not those behind its hull of competing phases."]}}